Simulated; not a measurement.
{"formula": "SrSiO3", "space_group": "Pm-3m", "property": "Seebeck coefficient against doping and temperature", "of": {"carriers": "holes"}, "method": {"name": "Boltzmann equation at a constant relaxation time, on r²SCAN's bands with spin–orbit coupling", "program": "The DFT code and BoltzTraP2 26.3.1", "known_error": "In our only tests with gaps over 1 eV in r²SCAN, on three oxides and TiCoSb, whose gaps reach 2.2 eV, it fell short of all 14 measured coefficients, typically by a third."}, "notes": ["BoltzTraP2 interpolated the bands from 100 k-points that symmetry leaves distinct, and misses further points near the edges by about 1 meV.", "Each mass is that of one parabolic band with as many holes and the same conductivity or Seebeck coefficient.", "While one sign of carrier conducts, the coefficient depends on how the relaxation time changes with energy, and not on its length. The second set of values has scattering in proportion to the density of states, which in doped crystals missed measurements by more, nearly always falling short, and sometimes had the wrong sign.", "Doping only moves the Fermi level in the static crystal's bands, which is crude at 10²¹ per cm³. Phonon drag and polarons are left out, and whether the crystal can be so doped or so heated isn't calculated.", "The remaining notes are on the crystal's structure and ground state.", "The gap in r²SCAN is typically 20 to 30% too narrow, by our tests."], "caution": "Some of these results are doubtful; see the notes after them.", "values": {"net_doping_per_cm3": [1e+18, 1e+19, 1e+20, 1e+21], "seebeck_coefficient_microvolt_per_K": {"300 K": [687, 490, 296, 129], "600 K": [782, 584, 387, 197], "900 K": [828, 630, 432, 237]}, "seebeck_coefficient_with_scattering_by_density_of_states_microvolt_per_K": {"300 K": [613, 416, 228, 85], "600 K": [728, 530, 334, 160], "900 K": [789, 591, 394, 207]}, "conductivity_over_relaxation_time_1e18_per_ohm_m_s": {"300 K": [0.018, 0.18, 1.8, 17], "600 K": [0.017, 0.17, 1.7, 17], "900 K": [0.017, 0.17, 1.7, 16]}, "fermi_level_below_the_valence_band_top_eV": {"300 K": [-0.13, -0.07, -0.01, 0.08], "600 K": [-0.33, -0.21, -0.09, 0.05], "900 K": [-0.55, -0.37, -0.19, 0.0]}, "conductivity_mass_in_electron_masses": {"300 K": [1.6, 1.6, 1.6, 1.6], "600 K": [1.6, 1.6, 1.6, 1.7], "900 K": [1.7, 1.7, 1.7, 1.7]}, "seebeck_mass_in_electron_masses": {"300 K": [4.5, 4.5, 4.6, 5.0], "600 K": [4.7, 4.7, 4.7, 4.7], "900 K": [4.5, 4.5, 4.5, 4.4]}, "highest_power_factor_over_relaxation_time_1e10_W_per_m_K2_s": {"300 K": 29, "600 K": 66, "900 K": 92}, "doping_at_that_power_factor_per_cm3": {"300 K": 1e+21, "600 K": 1e+21, "900 K": 1e+21}, "seebeck_coefficient_at_that_power_factor_microvolt_per_K": {"300 K": 129, "600 K": 197, "900 K": 237}, "gap_of_these_bands_eV": 3.77}, "structure": {"cell": {"a": 3.658}, "sites": [["Sr", "1a", 0, 0, 0], ["Si", "1b", 0.5, 0.5, 0.5], ["O", "3c", 0, 0.5, 0.5]], "relaxed_in": "r²SCAN", "starting_structure": "a calculated one from the Materials Project"}, "ground_state": {"method": "r²SCAN", "program": "dft", "energy_above_hull_meV_per_atom": 278, "magnetic_order": "none"}, "notes_on_the_results": {"notes": ["The bands have a gap of 3.77 eV, against a gap of 3.77 eV without spin–orbit coupling.", "Within 0.3 eV of their top, the valence bands have maxima at R (one valley, shared by 2 bands) and at R (one valley, 0.02 eV lower). Valleys with a barrier of under 15 meV between them count as one.", "The highest power factor is sought among the dopings of 10¹⁷ to 10²¹ per cm³ that give the coefficient the carriers' own sign, and leave the Fermi level within 0.5 eV of the gap. At 300, 600 and 900 K it is still rising at one of those limits.", "The remaining notes are on the crystal's structure and ground state.", "The crystal lies 278 meV per atom above another structure of this formula, a measured one (COD 2006166) in space group C2/c."]}, "run_times": {"this_property": ["r²SCAN+SOC single point with band energies, 3 runs (5 atoms, 256 k-points): from 5 s (bands at 17 k-points) to 9 s (bands at 83 k-points) on 4 vCPUs (Intel Xeon), summing to 20 s.", "BoltzTraP2, band interpolation and Boltzmann transport (5 atoms, 4 bands, 100 irreducible k-points): 6 s on 4 vCPUs (AMD EPYC).", "BoltzTraP2, band interpolation and search for valleys (5 atoms, 4 bands, 100 irreducible k-points): 4 s on 4 vCPUs (AMD EPYC).", "Together these used 2.0 vCPU-minutes."]}}